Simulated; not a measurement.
{"formula": "Bi2S3", "space_group": "R-3m", "property": "Bader charges", "method": {"name": "r²SCAN+rVV10, with Bader's analysis of the density", "program": "our DFT code", "known_error": "In our tests on over 100 crystals, our DFT code's and VASP's mean charges of an element differed by 0.01 e in the median, and by about 0.3 e at most, in perchlorates, where our DFT code's match a calculation with all the electrons."}, "notes": ["Sites are numbered by element in the order of the structure's list, and are given only where an element's atoms differ by 0.05 e or more.", "A Bader charge is not an oxidation state: in a salt it's usually smaller, and in an alloy it also counts how the atoms share the space.", "Our own script averages the atoms' charges, and gives any maximum of the density on a bond between two like atoms of a non-metal or metalloid to those atoms.", "The values leave out spin–orbit coupling.", "The remaining notes are on the crystal's structure and ground state.", "The ground state's two gaps alone don't show whether spin–orbit coupling has inverted the bands.", "Without spin–orbit coupling, the gap in r²SCAN+rVV10 of a compound of Pb, Bi or Po can be far wider than the real one, as it is in PbTe and Bi₂Te₃.", "With spin–orbit coupling a gap in r²SCAN+rVV10 is usually too narrow, unless the bands are inverted, so it needn't be nearer the real one than the gap without."], "values": {"mean_charges_e": {"Bi": 1.32, "S": -0.88}, "charges_of_unlike_sites_e": {"S1": -1.04, "S2": -0.8}, "mean_basin_volumes_Å3": {"Bi": 22.3, "S": 28.7}}, "structure": {"cell": {"a": 4.017, "c": 28.092}, "sites": [["Bi", "6c", 0, 0, 0.3997], ["S", "3a", 0, 0, 0], ["S", "6c", 0, 0, 0.216]], "relaxed_in": "r²SCAN+rVV10", "starting_structure": "a guess, made by putting other elements into another crystal's structure, and relaxing or resizing it with learned potentials"}, "ground_state": {"method": "r²SCAN+rVV10", "program": "our DFT code", "energy_above_hull_meV_per_atom": 33, "magnetic_order": "none"}, "notes_on_the_results": {"notes": ["The remaining notes are on the crystal's structure and ground state.", "The crystal lies 33 meV per atom above another structure of this formula, a measured one (COD 9003474) in space group Pnma."]}, "run_times": {"this_property": ["Our DFT code, r²SCAN+rVV10 single point with Bader charges (5 atoms, 392 k-points): 9 s on 4 vCPUs (AMD EPYC)."]}}